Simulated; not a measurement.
{"property": "capture of carriers at a defect's level", "host": "wurtzite ZnO", "formula": "ZnO", "space_group": "P6_3mc", "defect": "Rh on a site of Zn", "symbol": "Rh_Zn", "level": "(+1/0)", "series": ["Capture at the levels of Rh_Zn in wurtzite ZnO", "Capture at the (+1/0) level of Rh_Zn in wurtzite ZnO, alone and with a neighbouring defect", "Capture at the (+1/0) level of defects on a site of Zn in wurtzite ZnO", "Capture at the (+1/0) level of Rh on a cation's site, in several hosts"], "method": "Every value is calculated by DFT, and not measured, in our plane-wave PAW DFT code. Each is under its method's name: the screened hybrid HSE06; DD-r²SCAN, which is r²SCAN with a share of 1/ε∞ = 0.229 of unscreened exact exchange; the middle-range hybrid HISS; or plain r²SCAN, whose gap is too narrow. The cell has 140 sites, on r²SCAN's lattice, with one mean-value k-point and smooth cutoffs centred on 510 eV (HSE06 and HISS) and 540 eV (DD-r²SCAN and r²SCAN). Each charge's start came from a search of many sites, shapes and spins in r²SCAN and HSE06. HSE06 relaxed those starts. To find two states that a downhill path joins, one charge's structure is then given the other charge and relaxed. Each method relaxed both states at those spins, and followed each along the line through the minima, with closed shells kept unpolarised. Lower electronic states were searched for at both minima's structures, and not at the other points. The points take a looser SCF tolerance than the default, which moved a test's energy by under 0.2 meV. Where the carrier leaves its orbital on the defect, the difference of the two curves is extended as a straight line. Levels have Kumagai and Oba's correction (Phys. Rev. B 89, 195205), and count from that method's own band edges. The ions beyond the cell are added, as a second vibration that a point charge displaces, to the relaxation energies, Huang–Rhys factors, light, barriers and cross-sections. Cross-sections follow Alkauskas, Yan and Van de Walle (Phys. Rev. B 90, 075202), on each method's anharmonic curves. All take HSE06's electron–phonon coupling with the bands within 26 meV of the edge, uncorrected for the cell's charge, and a point charge's Sommerfeld factor at HSE06's harmonic mean mass. That analysis is by our own code. There is no spin–orbit coupling, dispersion term, vibrational entropy or narrowing of the gap by vibrations.", "lab_check": {"result": "This kind missed most of the marks that were set before it was compared with measurements. Only its levels passed. The figures are HSE06's, mostly for Si, Ge and GaN, and no gate oxide or silicon nitride was checked.", "levels": "Passed in HSE06 and DD-r²SCAN, and missed in the other two. 55 of 57 were found, and missed by 0.13 eV on average (10% of the gap), and by up to 0.67. DD-r²SCAN's missed by 0.13, HISS's by 0.18 and r²SCAN's by 0.28. Differences within a host missed by 0.14 eV, which is 90% of their mean size, though those over 0.2 eV had the right sign in 93% of pairs. The only three in oxides (Ga₂O₃ and ZnO) were all about 0.4 eV too shallow (34 to 71% of their depth). HSE06's gaps of GaN and AlN are 8% too narrow, and the other hybrids' 5 to 16% too wide. Oxides' gaps may be further off.", "relaxation_energies": "Missed. 20 were too large by 0.17 eV on average (53% of the measured mean), as an offset and not a factor, and the other hybrids' were larger still. In GaN about 0.07 eV of that comes from how the measured ones are defined. Changes within a host were good to 28%, and those over 0.1 eV had the right sign in 96% of pairs. Ten phonon energies were 37% too low, largely as they leave out the ions beyond the cell.", "light": "Missed. All 16 energies were too low, by 0.45 eV on average (17%; DD-r²SCAN's missed by 12% and HISS's by 11%) and by up to 1.3 in ZnO, though changes over 0.2 eV within a host all had the right sign. Ten widths in GaN were within 11% on average, but their order was unreliable.", "cross_sections": "Missed badly. 30 of 44 got a value. The 16 that release under three times their relaxation energy were off by a median factor of 10, and by up to 10⁵. The other 14 were off by a median factor of about 6,000, and by up to 10¹⁰ or more, nearly all too low, as were all 7 at attractive centres.", "barriers": "Missed. The cross-sections' own had a value for only 11, which missed by 0.02 eV on average, or as much as their size. Of the 16 classical barriers on the curves, 8 were under 0.1 eV, and the rest were 0.12 to 2.3 eV. So a high barrier or a small cross-section here doesn't show that the real capture is slow."}, "known_error": "A random sample, of 69 levels of 25 defects, was repeated in HSE06 in a cell about twice as large, at one k-point. In gaps over 2 eV the levels moved by 0.3% of the gap on average, the relaxation energies by 1.5% of their mean and the barriers by 5% of theirs. In narrower gaps those were 1.3%, 7% and 27%, the last mostly in a few cases. Cross-sections typically moved under twofold, but at worst by over 10⁵ (in Ge). By the later, fuller set of those repeats, about one in nine distances between the minima, and one in seven Huang–Rhys factors, moved by 10% or more. Searching 26 crossings in all coordinates changed their barriers by about 20% of their mean, and lowered 5 by over 0.1 eV. In a small cell, VASP's HSE06 repeated 172 sums of the two relaxation energies to 0.3% of their mean in the wider gaps, and to 0.5% in the narrower. In one more it ended in another electronic state, and was 55% higher. A barrier that rests on an extended curve is rough. Searching 47 defects again, with three times the random moves, found a state that was over 0.1 eV lower at 5 of their 154 stable charges (3%), all in oxides.", "definitions": "Q is the mass-weighted distance along the straight line from the higher charge's minimum (x = 0) to the lower's (x = 1). A charge's relaxation energy is its energy at the other's structure above its own minimum. Its phonon energy is from the cell's curvature along Q about that minimum, and its Huang–Rhys factor counts the phonons in its relaxation. A barrier on the curves is the least classical energy at which the two states meet, with the carrier at its band's edge. Tunnelling or a crossing off the line can make a real activation energy far lower, and a repulsive centre's field adds to it. Marcus's is (released − λ)²/4λ, for the mean relaxation energy λ, where the two are within twofold. A capture is inverted if it releases more than the final charge's relaxation energy. Light's energies are vertical ones, between the level and that band's edge. They're given where they lie in the gap and both charges keep the carrier on the defect, and don't show that it glows. A width is at half height, for a Gaussian. It takes one vibration along the line for all those in the cell, and so is narrower than they would give wherever soft and stiff ones both take part. A cross-section is for direct capture by many phonons alone, into one final structure, and is the coefficient over √(3kT/m), with the density-of-states mass. It leaves out capture through excited or hydrogen-like states, other vibrations, Auger capture and light, so a real one can be far larger. The carrier is taken to be in its band, though many oxides trap holes by themselves. A host's atom between the sites, with an empty site beside it, has sometimes just swung aside by about 1 Å, with its bonds whole. A small v is a vacancy.", "notes_with_values_in_HSE06_unless_they_name_another_method": ["Some of these results are doubtful; see the notes after them."], "band_gap_eV": {"HSE06": 2.54, "DD-r²SCAN": 3.35, "HISS": 3.46, "r²SCAN": 1.26}, "level_above_valence_band_eV": {"HSE06": 1.42, "DD-r²SCAN": 1.58, "HISS": 1.68, "r²SCAN": 0.61}, "distance_between_the_minima_u½Å": {"HSE06": 6.69, "DD-r²SCAN": 6.79, "HISS": 6.78, "r²SCAN": 6.44}, "longest_move_of_an_atom_Å": {"HSE06": 0.83, "DD-r²SCAN": 0.83, "HISS": 0.85, "r²SCAN": 0.8}, "part_of_each_relaxation_energy_from_ions_beyond_the_cell_eV": 0.21, "states": [{"charge": 1, "net_spin_μB": 2, "structure_in_HSE06": "One Rh lies 0.32 Å from a 4-fold site of Zn, with 5 O at 2.04 to 2.08 Å. Of the host's other atoms, these have drawn apart: O–Zn from 1.98 to 3.24 Å.", "relaxation_is_a_rough_one_from_an_extended_curve_in": "r²SCAN", "relaxation_energy_eV": {"HSE06": 1.24, "DD-r²SCAN": 1.26, "HISS": 1.45, "r²SCAN": 1.02}, "phonon_energy_meV": {"HSE06": 39, "DD-r²SCAN": 38, "HISS": 40, "r²SCAN": 36}, "Huang_Rhys_factor": {"HSE06": 30.0, "DD-r²SCAN": 31.0, "HISS": 34.0, "r²SCAN": 26.0}}, {"charge": 0, "net_spin_μB": 3, "structure_in_HSE06": "One Rh lies on a 4-fold site of Zn, with 4 O at 2.12 to 2.14 Å.", "relaxation_is_a_rough_one_from_an_extended_curve_in": "HSE06 and r²SCAN", "relaxation_energy_eV": {"HSE06": 2.16, "DD-r²SCAN": 2.23, "HISS": 2.37, "r²SCAN": 1.79}, "phonon_energy_meV": {"HSE06": 39, "DD-r²SCAN": 40, "HISS": 40, "r²SCAN": 38}, "Huang_Rhys_factor": {"HSE06": 53.0, "DD-r²SCAN": 54.0, "HISS": 57.0, "r²SCAN": 45.0}}], "electron_capture": {"reaction": "Rh_Zn(+1) + e⁻ → Rh_Zn(0)", "centre": "attractive", "energy_released_eV": {"HSE06": 1.12, "DD-r²SCAN": 1.76, "HISS": 1.78, "r²SCAN": 0.65}, "barrier_on_the_curves_eV": {"DD-r²SCAN": 0.05, "HISS": 0.08}, "Marcus's_barrier_eV": {"HSE06": 0.05, "DD-r²SCAN": 0.0, "HISS": 0.0, "r²SCAN": 0.1}, "absorbed_light_that_frees_the_carrier_eV": {"HSE06": 2.36, "DD-r²SCAN": 3.02, "HISS": 3.23}, "doubts_on_the_cross_section": "The coupling is that of one of several orbitals of nearly the same energy, so the carrier's own may differ. An attractive centre often captures much faster through its hydrogen-like states.", "direct_multiphonon_cross_section_at_300_K_cm²": {"HSE06": 7e-18, "DD-r²SCAN": 8.8e-15, "HISS": 3.9e-15, "r²SCAN": 1.1e-19}, "its_range_among_the_hybrids_in_decades": 3.1, "in_HSE06": {"coupling_eV_per_u½Å": 0.011, "coupling_taken_at": "Rh_Zn(0)", "Sommerfeld_factor_at_300_K": 8.9, "coefficient_at_300_K_cm³_per_s": 1.6e-10, "cross_section_cm²": {"150 K": 2.3e-20, "450 K": 6e-17}, "its_activation_energy_near_300_K_eV": 0.17}}, "hole_capture": {"reaction": "Rh_Zn(0) + h⁺ → Rh_Zn(+1)", "centre": "neutral", "energy_released_eV": {"HSE06": 1.42, "DD-r²SCAN": 1.58, "HISS": 1.68, "r²SCAN": 0.61}, "barrier_rests_on_an_extended_curve_in": "HSE06 and r²SCAN", "barrier_on_the_curves_eV": {"HSE06": 0.03, "DD-r²SCAN": 0.09, "HISS": 0.04}, "Marcus's_barrier_eV": {"HSE06": 0.01, "DD-r²SCAN": 0.0, "HISS": 0.01, "r²SCAN": 0.11}, "emitted_light_eV": {"HSE06": 0.18, "DD-r²SCAN": 0.33, "HISS": 0.23}, "no_cross_section": "No usable electron–phonon coupling was obtained."}, "agreement_between_methods": {"the_level_lies": {"in the gap's upper half": "HSE06", "in the gap's lower half": "DD-r²SCAN, HISS and r²SCAN"}, "the_lower_barrier_on_the_curves_is": {"the hole's": "HSE06 and r²SCAN", "neither, within 0.05 eV or both too high": "DD-r²SCAN and HISS"}, "the_electron's_capture_is": {"not inverted": "HSE06, DD-r²SCAN, HISS and r²SCAN"}, "the_hole's_capture_is": {"inverted": "HSE06, DD-r²SCAN and HISS", "not inverted": "r²SCAN"}, "range_of_λ_among_the_hybrids_as_percent_of_its_mean": 12}, "atoms_in_HSE06": {"orbital_that_takes_the_carrier": "By Löwdin's projections at x = 0.43 and one k-point, which can make like atoms differ, it has 57% on Rh1 (mostly d), 17% on O4 (mostly p) and 7% on O5 (mostly p), and 1% on the half of the atoms that is furthest from the defect.", "bonds_and_near_distances_that_change_most_Å_from_+1_to_0": ["O5–Zn1 3.235 → 1.989", "O5–Rh1 2.077 → 3.208", "O1–Rh1 2.037 → 2.116", "O2–Rh1 2.041 → 2.116", "O3–Rh1 2.041 → 2.116", "O6–Zn1 1.896 → 1.968"], "columns": "atom | place at x = 0, in Å from the defect's middle | move to x = 1, in Å | moments at x = 0 and 1, in μB | Bader charges likewise", "nearest_atoms": ["Rh1 | 0.00 0.00 0.00 | 0.00 0.00 0.30 | 1.43 2.31 | 1.38 1.07", "O1 | 0.00 2.02 -0.23 | 0.00 -0.02 -0.13 | 0.16 0.14 | -1.21 -1.25", "O2 | 1.75 -1.02 -0.24 | -0.01 0.01 -0.13 | 0.16 0.14 | -1.21 -1.25", "O3 | -1.75 -1.02 -0.24 | 0.01 0.01 -0.13 | 0.16 0.14 | -1.21 -1.25", "O4 | 0.00 0.00 2.07 | 0.00 0.00 0.37 | 0.00 0.13 | -1.21 -1.26", "O5 | 0.00 0.00 -2.08 | 0.00 0.00 -0.83 | -0.02 0.01 | -1.22 -1.31", "Zn1 | 0.00 -0.01 -5.31 | 0.00 0.00 0.42 | 0.00 0.00 | 1.28 1.30", "O6 | -1.63 -0.95 -5.52 | 0.01 0.01 0.00 | 0.00 0.00 | -1.30 -1.31"]}, "curves_in_HSE06": {"columns": "x | Q in u½Å | the cell's energy in eV above its own minimum, of Rh_Zn(+1) | of Rh_Zn(0). Brackets mark a point that the curve leaves out, as one charge's electrons are changing their state there or before it, and a dash one that wasn't obtained.", "points": ["-0.40 | -2.70 | 2.645 | (4.197)", "-0.32 | -2.17 | 1.452 | (3.009)", "-0.23 | -1.57 | 0.626 | (2.186)", "-0.18 | -1.20 | 0.324 | (1.885)", "0.00 | 0.00 | 0.000 | (1.564)", "0.14 | 0.96 | 0.104 | 1.480", "0.29 | 1.91 | 0.311 | 1.134", "0.43 | 2.87 | 0.522 | 0.846", "0.57 | 3.82 | 0.688 | 0.579", "0.71 | 4.78 | 0.800 | 0.323", "0.86 | 5.74 | 0.886 | 0.104", "1.00 | 6.69 | 1.034 | 0.000", "1.18 | 7.88 | (1.573) | 0.322", "1.23 | 8.25 | – | 0.630", "1.32 | 8.82 | – | 1.468", "1.39 | 9.31 | – | 2.686"]}, "host_crystal": {"primitive_cell_Å": ["3.2354 0.0000 0.0000", "-1.6177 2.8020 0.0000", "0.0000 0.0000 5.2115"], "supercell_matrix": [[2, 4, -1], [1, -3, -1], [-4, -3, -1]], "nearest_image_Å": 12.4, "means_over_directions_in_r²SCAN": {"optical_permittivity": 4.36, "static_permittivity": 9.08, "mean_longitudinal_optical_phonon_meV": 70}, "masses_of_one_band_and_valley_in_HSE06": {"electron": {"density_of_states": 0.25, "harmonic_mean": 0.25}, "hole": {"density_of_states": 1.7, "harmonic_mean": 0.7}}}, "notes_on_the_results": {"notes_with_values_in_HSE06_unless_they_name_another_method": ["At the other charge's structure Rh_Zn(+1) has a lower electronic state than the one whose values are given: by 0.15 eV in HSE06 (net spin 4 μB), 0.30 eV in DD-r²SCAN (net spin 4 μB) and 0.22 eV in HISS (net spin 4 μB).", "At the other charge's structure Rh_Zn(0) has a lower electronic state than the one whose values are given: by 0.08 eV in DD-r²SCAN (net spin 1 μB) and 0.21 eV in HISS (net spin 1 μB).", "When the lowest Rh_Zn(+1) was given an electron, a carrier stayed spread over the cell as it relaxed.", "In HSE06, DD-r²SCAN, HISS and r²SCAN an atom moves by over 0.6 Å, so one straight vibration describes the change only roughly."]}, "run_times": ["HSE06 relaxation and search for lower electronic states in our DFT code, 4 runs (140 atoms): 22 to 57 s each on one H100.", "HSE06 in our DFT code: both charges' relaxations, the points of both curves, and the searches for lower electronic states (140 atoms): 467 s on one H100.", "HSE06 relaxation of the perfect supercell, and band edges in the primitive cell, in our DFT code (140 atoms): 13 s on one H200.", "HSE06 electron–phonon couplings with the band edges in our DFT code (140 atoms): 77 s on one H100.", "DD-r²SCAN in our DFT code: both charges' relaxations, the points of both curves, and the searches for lower electronic states (140 atoms): 451 s on one H100.", "DD-r²SCAN relaxation of the perfect supercell, and band edges in the primitive cell, in our DFT code (140 atoms): 17 s on one H200.", "HISS in our DFT code: both charges' relaxations, the points of both curves, and the searches for lower electronic states (140 atoms): 449 s on one H100.", "HISS relaxation of the perfect supercell, and band edges in the primitive cell, in our DFT code (140 atoms): 26 s on one H200.", "r²SCAN in our DFT code: both charges' relaxations, the points of both curves, and the searches for lower electronic states (140 atoms): 919 s on 32 vCPUs (AMD EPYC).", "r²SCAN relaxation of the perfect supercell, and band edges in the primitive cell, in our DFT code (140 atoms): 12 s on 32 vCPUs (AMD EPYC)."]}